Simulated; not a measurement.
{"property": "capture of carriers at a defect's level", "host": "α-Al₂O₃", "formula": "Al2O3", "space_group": "R-3c", "defect": "C on a site of O next to N on a site of O", "symbol": "C_O–N_O", "level": "(-2/-3)", "method": "Every value is calculated by DFT, and not measured, in our plane-wave PAW DFT code. Each is under its method's name: the screened hybrid HSE06; DD-r²SCAN, which is r²SCAN with a share of 1/ε∞ = 0.322 of unscreened exact exchange; the middle-range hybrid HISS; or plain r²SCAN, whose gap is too narrow. The cell has 190 sites, on r²SCAN's lattice, with one mean-value k-point and smooth cutoffs centred on 510 eV (HSE06 and HISS) and 540 eV (DD-r²SCAN and r²SCAN). Each charge's start came from a search of many sites, shapes and spins in r²SCAN and HSE06, on an earlier build. HSE06 relaxed those starts. To find two states that a downhill path joins, one charge's structure is then given the other charge and relaxed. Each method relaxed both states at those spins, and followed each along the line through the minima, with closed shells kept unpolarised. Lower electronic states were searched for at both minima's structures, and not at the other points. The points take a looser SCF tolerance than the default, which moved a test's energy by under 0.2 meV. Where the carrier leaves its orbital on the defect, the difference of the two curves is extended as a straight line. Levels have Kumagai and Oba's correction (Phys. Rev. B 89, 195205), and count from that method's own band edges. The ions beyond the cell are added, as a second vibration that a point charge displaces, to the relaxation energies, Huang–Rhys factors, light, barriers and cross-sections. Cross-sections follow Alkauskas, Yan and Van de Walle (Phys. Rev. B 90, 075202), on each method's anharmonic curves. All take HSE06's electron–phonon coupling with the bands within 26 meV of the edge, uncorrected for the cell's charge, and a point charge's Sommerfeld factor at HSE06's harmonic mean mass. That analysis is by our own code. There is no spin–orbit coupling, dispersion term, vibrational entropy or narrowing of the gap by vibrations.", "lab_check": {"result": "This kind missed most of the marks that were set before it was compared with measurements. Only its levels passed. The figures are HSE06's, mostly for Si, Ge and GaN, and no gate oxide or silicon nitride was checked.", "levels": "Passed in HSE06 and DD-r²SCAN, and missed in the other two. 55 of 57 were found, and missed by 0.13 eV on average (10% of the gap), and by up to 0.67. DD-r²SCAN's missed by 0.13, HISS's by 0.18 and r²SCAN's by 0.28. Differences within a host missed by 0.14 eV, which is 90% of their mean size, though those over 0.2 eV had the right sign in 93% of pairs. The only three in oxides (Ga₂O₃ and ZnO) were all about 0.4 eV too shallow (34 to 71% of their depth). HSE06's gaps of GaN and AlN are 8% too narrow, and the other hybrids' 5 to 16% too wide. Oxides' gaps may be further off.", "relaxation_energies": "Missed. 20 were too large by 0.17 eV on average (53% of the measured mean), as an offset and not a factor, and the other hybrids' were larger still. In GaN about 0.07 eV of that comes from how the measured ones are defined. Changes within a host were good to 28%, and those over 0.1 eV had the right sign in 96% of pairs. Ten phonon energies were 37% too low, largely as they leave out the ions beyond the cell.", "light": "Missed. All 16 energies were too low, by 0.45 eV on average (17%; DD-r²SCAN's missed by 12% and HISS's by 11%) and by up to 1.3 in ZnO, though changes over 0.2 eV within a host all had the right sign. Ten widths in GaN were within 11% on average, but their order was unreliable.", "cross_sections": "Missed badly. 30 of 44 got a value. The 16 that release under three times their relaxation energy were off by a median factor of 10, and by up to 10⁵. The other 14 were off by a median factor of about 6,000, and by up to 10¹⁰ or more, nearly all too low, as were all 7 at attractive centres.", "barriers": "Missed. The cross-sections' own had a value for only 11, which missed by 0.02 eV on average, or as much as their size. Of the 16 classical barriers on the curves, 8 were under 0.1 eV, and the rest were 0.12 to 2.3 eV. So a high barrier or a small cross-section here doesn't show that the real capture is slow."}, "known_error": "A random sample, of 69 levels of 25 defects, was repeated in HSE06 in a cell about twice as large, at one k-point. In gaps over 2 eV the levels moved by 0.3% of the gap on average, the relaxation energies by 1.5% of their mean and the barriers by 5% of theirs. In narrower gaps those were 1.3%, 7% and 27%, the last mostly in a few cases. Cross-sections typically moved under twofold, but at worst by over 10⁵ (in Ge). By the later, fuller set of those repeats, about one in nine distances between the minima, and one in seven Huang–Rhys factors, moved by 10% or more. Searching 26 crossings in all coordinates changed their barriers by about 20% of their mean, and lowered 5 by over 0.1 eV. In a small cell, VASP's HSE06 repeated 172 sums of the two relaxation energies to 0.3% of their mean in the wider gaps, and to 0.5% in the narrower. In one more it ended in another electronic state, and was 55% higher. A barrier that rests on an extended curve is rough. Searching 61 defects again, with three times the random moves, found a lower state at 7 of their 183 stable charges (4%).", "definitions": "Q is the mass-weighted distance along the straight line from the higher charge's minimum (x = 0) to the lower's (x = 1). A charge's relaxation energy is its energy at the other's structure above its own minimum. Its phonon energy is from the cell's curvature along Q about that minimum, and its Huang–Rhys factor counts the phonons in its relaxation. A barrier on the curves is the least classical energy at which the two states meet, with the carrier at its band's edge. Tunnelling or a crossing off the line can make a real activation energy far lower, and a repulsive centre's field adds to it. Marcus's is (released − λ)²/4λ, for the mean relaxation energy λ, where the two are within twofold. A capture is inverted if it releases more than the final charge's relaxation energy. Light's energies are vertical ones, between the level and that band's edge. They're given where they lie in the gap and both charges keep the carrier on the defect, and don't show that it glows. A width is at half height, for a Gaussian. It takes one vibration along the line for all those in the cell, and so is narrower than they would give wherever soft and stiff ones both take part. A cross-section is for direct capture by many phonons alone, into one final structure, and is the coefficient over √(3kT/m), with the density-of-states mass. It leaves out capture through excited or hydrogen-like states, other vibrations, Auger capture and light, so a real one can be far larger. The carrier is taken to be in its band, though many oxides trap holes by themselves. A host's atom between the sites, with an empty site beside it, has sometimes just swung aside by about 1 Å, with its bonds whole. A small v is a vacancy.", "notes_with_values_in_HSE06_unless_they_name_another_method": ["Some of these results are doubtful; see the notes after them."], "band_gap_eV": {"HSE06": 8.11, "DD-r²SCAN": 10.15, "HISS": 9.45, "r²SCAN": 7.15}, "level_above_valence_band_eV": {"HSE06": 4.78, "DD-r²SCAN": 5.99, "HISS": 5.5, "r²SCAN": 4.1}, "distance_between_the_minima_u½Å": {"HSE06": 1.46, "DD-r²SCAN": 1.5, "HISS": 1.5, "r²SCAN": 1.44}, "longest_move_of_an_atom_Å": {"HSE06": 0.12, "DD-r²SCAN": 0.13, "HISS": 0.13, "r²SCAN": 0.12}, "part_of_each_relaxation_energy_from_ions_beyond_the_cell_eV": 0.39, "states": [{"charge": -2, "net_spin_μB": 1, "structure_in_HSE06": "One Al lies between the sites, with 4 O at 1.80 to 2.31 Å, 1 N at 2.04 Å and 1 C at 2.08 Å. One N lies on a 4-fold site of O, with 5 Al at 1.85 to 2.04 Å. One C lies on a 4-fold site of O, with 5 Al at 1.93 to 2.08 Å. A 6-fold site of Al is empty, 1.57 Å from the Al, 3.34 Å from the N and 3.36 Å from the C.", "relaxation_energy_eV": {"HSE06": 1.38, "DD-r²SCAN": 1.46, "HISS": 1.47, "r²SCAN": 1.33}, "phonon_energy_meV": {"HSE06": 62, "DD-r²SCAN": 63, "HISS": 63, "r²SCAN": 62}, "Huang_Rhys_factor": {"HSE06": 19.0, "DD-r²SCAN": 21.0, "HISS": 21.0, "r²SCAN": 19.0}}, {"charge": -3, "net_spin_μB": 0, "structure_in_HSE06": "One Al lies between the sites, with 4 O at 1.81 to 2.33 Å, 1 C at 2.00 Å and 1 N at 2.12 Å. One N lies on a 4-fold site of O, with 5 Al at 1.84 to 2.12 Å. One C lies on a 4-fold site of O, with 5 Al at 1.89 to 2.00 Å. A 6-fold site of Al is empty, 1.57 Å from the Al, 3.36 Å from the N and 3.32 Å from the C.", "relaxation_energy_eV": {"HSE06": 1.4, "DD-r²SCAN": 1.47, "HISS": 1.47, "r²SCAN": 1.37}, "phonon_energy_meV": {"HSE06": 63, "DD-r²SCAN": 64, "HISS": 64, "r²SCAN": 63}, "Huang_Rhys_factor": {"HSE06": 19.0, "DD-r²SCAN": 21.0, "HISS": 21.0, "r²SCAN": 19.0}}], "electron_capture": {"reaction": "C_O–N_O(-2) + e⁻ → C_O–N_O(-3)", "centre": "repulsive", "energy_released_eV": {"HSE06": 3.34, "DD-r²SCAN": 4.16, "HISS": 3.94, "r²SCAN": 3.05}, "Marcus's_barrier_eV": {"HSE06": 0.69, "DD-r²SCAN": 1.24, "HISS": 1.04, "r²SCAN": 0.53}, "emitted_light_eV": {"HSE06": 1.94, "DD-r²SCAN": 2.69, "HISS": 2.47, "r²SCAN": 1.68}, "its_width_at_0_K_eV": {"HSE06": 0.76, "DD-r²SCAN": 0.78, "HISS": 0.78, "r²SCAN": 0.76}, "absorbed_light_that_frees_the_carrier_eV": {"HSE06": 4.71, "DD-r²SCAN": 5.62, "HISS": 5.41, "r²SCAN": 4.39}, "direct_multiphonon_cross_section_at_300_K_cm²": {"HSE06": "under 1e-24", "DD-r²SCAN": "under 1e-24", "HISS": "under 1e-24", "r²SCAN": 3.4e-24}, "in_HSE06": {"coupling_eV_per_u½Å": 0.0071, "coupling_taken_at": "C_O–N_O(-3)", "Sommerfeld_factor_at_300_K": 0.00023}}, "hole_capture": {"reaction": "C_O–N_O(-3) + h⁺ → C_O–N_O(-2)", "centre": "attractive", "energy_released_eV": {"HSE06": 4.78, "DD-r²SCAN": 5.99, "HISS": 5.5, "r²SCAN": 4.1}, "barrier_rests_on_an_extended_curve_in": "HSE06, DD-r²SCAN, HISS and r²SCAN", "barrier_on_the_curves_eV": {"DD-r²SCAN": "over 2.5", "HISS": "over 2.5"}, "Marcus's_barrier_eV": {"HSE06": 2.08, "DD-r²SCAN": "over 2.5", "HISS": "over 2.5", "r²SCAN": 1.39}, "emitted_light_eV": {"HSE06": 3.4, "DD-r²SCAN": 4.53, "HISS": 4.03, "r²SCAN": 2.76}, "its_width_at_0_K_eV": {"HSE06": 0.75, "DD-r²SCAN": 0.78, "HISS": 0.78, "r²SCAN": 0.72}, "absorbed_light_that_frees_the_carrier_eV": {"HSE06": 6.17, "DD-r²SCAN": 7.46, "HISS": 6.98, "r²SCAN": 5.47}, "doubts_on_the_cross_section": "In HSE06 the capture releases over three times its relaxation energy, where one vibration gives far too little, and other routes usually take over. An attractive centre often captures much faster through its hydrogen-like states.", "direct_multiphonon_cross_section_at_300_K_cm²": {"HSE06": "under 1e-24", "DD-r²SCAN": "under 1e-24", "HISS": "under 1e-24", "r²SCAN": 9.8e-24}, "in_HSE06": {"coupling_eV_per_u½Å": 0.018, "coupling_taken_at": "C_O–N_O(-2)", "Sommerfeld_factor_at_300_K": 46.0}}, "agreement_between_methods": {"the_level_lies": {"in the gap's upper half": "HSE06, DD-r²SCAN, HISS and r²SCAN"}, "the_lower_barrier_on_the_curves_is": {"the electron's": "HSE06, DD-r²SCAN, HISS and r²SCAN"}, "the_electron's_capture_is": {"inverted": "HSE06, DD-r²SCAN, HISS and r²SCAN"}, "the_hole's_capture_is": {"inverted": "HSE06, DD-r²SCAN, HISS and r²SCAN"}, "range_of_λ_among_the_hybrids_as_percent_of_its_mean": 6}, "atoms_in_HSE06": {"orbital_that_takes_the_carrier": "By Löwdin's projections at x = 0.5 and one k-point, which can make like atoms differ, it has 64% on C1 (mostly p), 7% on Al6 (mostly p) and 5% on O3 (mostly p), and 1% on the half of the atoms that is furthest from the defect.", "bonds_and_near_distances_that_change_most_Å_from_-2_to_-3": ["O5–Al6 2.010 → 2.119", "Al9–O3 1.976 → 1.873", "Al6–C1 1.984 → 1.891", "Al1–N1 2.035 → 2.121", "Al8–C1 2.011 → 1.927", "Al1–C1 2.083 → 2.002"], "columns": "atom | place at x = 0, in Å from the defect's middle | move to x = 1, in Å | moments at x = 0 and 1, in μB | Bader charges likewise", "nearest_atoms": ["Al1 | -0.17 0.23 -0.30 | 0.07 0.05 0.00 | 0.04 0.00 | 2.54 2.53", "C1 | 1.34 0.48 1.11 | 0.01 0.00 -0.05 | 0.55 0.00 | -2.42 -3.08", "O2 | -1.89 0.28 -0.97 | 0.02 0.00 0.01 | 0.00 0.00 | -1.73 -1.73", "Al2 | -2.64 -1.02 0.33 | 0.02 0.01 0.01 | 0.00 0.00 | 2.57 2.56", "O3 | 0.52 1.84 -0.92 | -0.04 0.07 -0.09 | 0.06 0.00 | -1.71 -1.74", "Al3 | -0.28 0.35 2.16 | 0.08 -0.04 -0.03 | 0.03 0.00 | 2.54 2.53", "Al4 | -0.26 -2.43 -0.18 | 0.00 0.01 0.00 | 0.00 0.00 | 2.58 2.57", "Al5 | -0.22 -2.33 2.41 | 0.00 -0.01 0.00 | 0.00 0.00 | 2.58 2.57", "Al6 | 2.21 -1.08 0.23 | -0.03 0.01 0.12 | 0.07 0.00 | 2.55 2.53", "Al7 | 2.09 1.74 2.46 | -0.01 -0.03 -0.07 | 0.03 0.00 | 2.56 2.55", "Al8 | 2.27 1.71 -0.18 | -0.07 -0.03 -0.01 | 0.06 0.00 | 2.56 2.55", "O4 | -0.99 1.70 -3.30 | -0.01 0.01 -0.02 | 0.00 0.00 | -1.71 -1.71", "Al9 | -0.24 2.98 -2.35 | -0.01 0.01 -0.01 | 0.01 0.00 | 2.59 2.59", "O5 | 2.94 0.24 -1.10 | 0.01 0.01 -0.02 | 0.00 0.00 | -1.74 -1.74"]}, "curves_in_HSE06": {"columns": "x | Q in u½Å | the cell's energy in eV above its own minimum, of C_O–N_O(-2) | of C_O–N_O(-3). Brackets mark a point that the curve leaves out, as one charge's electrons are changing their state there or before it, and a dash one that wasn't obtained.", "points": ["-1.19 | -1.73 | 1.400 | 4.675", "-0.78 | -1.13 | 0.600 | 3.114", "-0.38 | -0.55 | 0.140 | 1.881", "0.00 | 0.00 | 0.000 | 1.001", "0.25 | 0.36 | 0.062 | 0.566", "0.50 | 0.73 | 0.247 | 0.253", "0.75 | 1.09 | 0.555 | 0.064", "1.00 | 1.46 | 0.981 | 0.000", "1.37 | 2.00 | (1.757) | 0.142", "1.76 | 2.57 | – | 0.603", "2.16 | 3.15 | – | 1.403", "2.58 | 3.75 | – | 2.604"]}, "host_crystal": {"primitive_cell_Å": ["-4.7596 0.0000 0.0000", "2.3798 -4.1219 0.0000", "-2.3798 1.3740 4.3321"], "supercell_matrix": [[-2, -3, -1], [0, 2, -1], [3, 0, -1]], "nearest_image_Å": 12.7, "means_over_directions_in_r²SCAN": {"optical_permittivity": 3.1, "static_permittivity": 10.1, "mean_longitudinal_optical_phonon_meV": 108}, "masses_of_one_band_and_valley_in_HSE06": {"electron": {"density_of_states": 0.38, "harmonic_mean": 0.38}, "hole": {"density_of_states": 2.1, "harmonic_mean": 0.9}}}, "notes_on_the_results": {"notes_with_values_in_HSE06_unless_they_name_another_method": ["This C_O–N_O(-2) lies 0.47 eV above the lowest that was found at that charge, and so is metastable. The level between the two charges' lowest states is at 5.25 eV from the valence band's edge.", "In the search for starts this pair at -2 and -3 lay above its separated parts at every Fermi level, so there it isn't bound, and would last only while they can't move."]}, "run_times": ["HSE06 relaxation and search for lower electronic states in our DFT code, 4 runs (190 atoms): 20 to 31 s each on one H100.", "HSE06 in our DFT code: both charges' relaxations, the points of both curves, and the searches for lower electronic states (190 atoms): 145 s on one H100.", "HSE06 relaxation of the perfect supercell, and band edges in the primitive cell, in our DFT code (190 atoms): 22 s on one H200.", "HSE06 electron–phonon couplings with the band edges in our DFT code (190 atoms): 112 s on one H100.", "DD-r²SCAN in our DFT code: both charges' relaxations, the points of both curves, and the searches for lower electronic states (190 atoms): 208 s on one H100.", "DD-r²SCAN relaxation of the perfect supercell, and band edges in the primitive cell, in our DFT code (190 atoms): 14 s on one H200.", "HISS in our DFT code: both charges' relaxations, the points of both curves, and the searches for lower electronic states (190 atoms): 237 s on one H100.", "HISS relaxation of the perfect supercell, and band edges in the primitive cell, in our DFT code (190 atoms): 28 s on one H200.", "r²SCAN in our DFT code: both charges' relaxations, the points of both curves, and the searches for lower electronic states (190 atoms): 630 s on 32 vCPUs (AMD EPYC 9755).", "r²SCAN relaxation of the perfect supercell, and band edges in the primitive cell, in our DFT code (190 atoms): 12 s on 32 vCPUs (AMD EPYC)."]}